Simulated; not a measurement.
{"formula": "MnGeI4", "space_group": "C2/m", "property": "refractive index and optical absorption", "method": {"name": "r²SCAN+U+rVV10 by independent particles, moved to HSE06's gap, without excitons, local fields, phonons or spin–orbit coupling", "program": "dft", "known_error": "We have no test on magnets, and in our tests on 54 other crystals with direct gaps over 1.2 eV, it missed the refractive index measured below the gap by 3% on average."}, "notes": ["Spin–orbit coupling, which is left out, narrows the band gap by an estimated 0.10 eV, and may move the onsets by as much.", "The onsets share the error of HSE06's gap. We have no test on such magnets, and in our tests on 44 magnetic insulators of 3d metals HSE06 missed the measured gap by 0.7 eV on average.", "The remaining notes are on the crystal's structure and ground state.", "In our tests on five chlorides and bromides, the gap in r²SCAN with a U was up to 1.5 eV too narrow.", "r²SCAN+U+rVV10 can choose the wrong magnetic order, or give one to a crystal that really has none."], "values": {"refractive_index_at_long_wavelengths": 2.49, "electronic_permittivity": 6.19, "refractive_index_at_589_nm": 2.69, "refractive_index_at_589_nm_by_polarisation": {"nearly perpendicular to the bc plane": 2.58, "at 6° from c": 2.74, "along b": 2.74}, "birefringence_at_long_wavelengths": 0.112, "birefringence_at_589_nm": 0.163, "abbe_number": 9.2, "onset_of_direct_absorption_at_1_per_μm_eV": 3.04, "onset_above_band_gap_eV": 0.09, "onset_of_direct_absorption_at_10_per_μm_eV": 3.38, "direct_absorption_at_589_nm_per_μm": 0, "efficiency_of_an_ideal_solar_cell_0.5_μm_thick_by_direct_absorption_percent": 4.1}, "structure": {"cell": {"a": 15.511, "b": 4.181, "c": 7.278, "beta": 117.81}, "sites": [["Mn", "2a", 0, 0, 0], ["Ge", "2d", 0, 0.5, 0.5], ["I", "4i", 0.1251, 0, 0.799], ["I", "4i", 0.3773, 0, 0.7173]], "relaxed_in": "r²SCAN+U+rVV10 (U = 1.7 eV on Mn)", "starting_structure": "a calculated one from the Alexandria database"}, "ground_state": {"method": "r²SCAN+U+rVV10", "program": "dft", "energy_above_hull_meV_per_atom": 1, "magnetic_order": "antiferromagnetic"}, "notes_on_the_results": {"notes": ["Every transition is moved up by 0.45 eV, which makes the least direct gap 2.96 eV, as in HSE06. That is also its band gap, to within 0.02 eV.", "The transition across r²SCAN+U+rVV10's least direct gap is allowed: its Kane energy 2|p|²/m is 1.79 eV, as a mean over polarisations.", "Some polarisation reaches 1 per μm at 2.97 eV, and at 3.33 eV all of them do, a spread of 0.37 eV. The first polarisation lies nearly perpendicular to the ab plane and the last at 7° from a, 90° apart.", "Up to 10 eV, the mean ε₂, smoothed by 0.1 eV, has peaks of 11 at 4.9 eV and 4.9 at 7.0 eV.", "Sunlight (AM1.5G) offers 2.2 mA/cm² above the band gap of 2.94 eV, of which a film 500 nm thick on a mirror, with no reflection at its front, absorbs 1.7. With only the radiative loss of a perfect absorber with that gap, a film's efficiency would be 4.1%.", "In a magnet one shift for all transitions is crude, and those within an ion's own shell, which colour many such crystals, are missing. Local fields would lower the index and the absorption most for light polarised perpendicular to its layers. In our tests on four layered semiconductors, that index less the one within the layers was 0.2 to 0.6 too high, so a large birefringence may be half the real one, and a small one many times too small or of the wrong sign. If p, d or f levels of I form a band edge, spin–orbit coupling mixes them, which can shrink the spread between polarisations."]}, "run_times": {"this_property": ["HSE06 single point with band energies (12 atoms, 25 k-points, bands at 8 k-points, spin-polarised): 48 s on 16 vCPUs (AMD EPYC).", "PBEsol+U single point (12 atoms, 12 k-points, spin-polarised): 9 s on 4 vCPUs (Intel Xeon).", "HSE06 single point (12 atoms, 25 k-points, spin-polarised): 48 s on 16 vCPUs (Intel Xeon).", "r²SCAN+U+rVV10 single point with independent-particle optics (12 atoms, 120 k-points, 60-point k-mesh for the optics, 179 bands, k·p interpolation between the k-points, spin-polarised): 1.8 min on 16 vCPUs (Intel Xeon).", "r²SCAN+U+rVV10 single point with independent-particle optics (12 atoms, 120 k-points, 1 k-point for the optics, 39 empty bands, spin-polarised): 33 s on 16 vCPUs (AMD EPYC).", "Together these used 64 vCPU-minutes."]}}